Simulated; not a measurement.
{"formula": "MnAu6Zn2", "space_group": "C2/m", "property": "magnetic ground state among collinear orders", "method": {"name": "r²SCAN", "program": "dft", "known_error": "On metals of V to Ni other than oxides and halides in our tests, it told rightly whether a magnet has a net moment or is an antiferromagnet in 82 of 96, made strong magnets' net moments 14% too large on average, and gave moments to 13 of 22 that have no magnetic order. Its competing phases and elements may have used any of our builds. Put on one zero, their energies agreed within 0.13 meV per atom in nine of ten, but about one magnetic run in fifty ended in another state."}, "notes": ["The moments are spins alone, and a site's is that within a sphere whose radius is about 0.4 of its atom's shortest bond.", "The values with spin–orbit coupling rest on a further run, with no atom moved and the spins started along c. All the others leave it out.", "Plain r²SCAN's moments in the antiferromagnetic metals that we tested were about right where the measured ones are large, but 1 to 2 μB too high where those are about 2 μB or less. Plain r²SCAN also gives moments, small or large, to many metals that have no magnetic order."], "caution": "Some of these results are doubtful; see the notes after them.", "values": {"magnetic_order": "antiferromagnetic", "kind_of_order_is_decided_in_this_method": true, "net_moment_μB_per_formula_unit": 0.0, "site_moments_μB": {"Mn": [4.15, -4.15]}, "with_spin_orbit": {"sizes_of_spin_moments_μB": {"Mn": 4.13}}, "without_it_on_the_same_k_points": {"sizes_of_spin_moments_μB": {"Mn": 4.14}}, "list_of_orders": [{"order": "the ground state's order (spins opposed in none of the Mn–Mn pairs at 4.90 Å, all at 5.68 Å, all at 6.55 Å and none at 7.45 Å)", "energy_meV_per_magnetic_atom": -25}, {"order": "spins opposed in none of the Mn–Mn pairs at 4.90 Å, all at 5.68 Å, none at 6.55 Å and all at 7.45 Å", "energy_meV_per_magnetic_atom": -17.8}, {"order": "spins opposed in none of the Mn–Mn pairs at 4.90 Å, none at 5.68 Å, all at 6.55 Å and all at 7.45 Å", "energy_meV_per_magnetic_atom": -6.1}, {"order": "parallel spins", "energy_meV_per_magnetic_atom": 0}, {"order": "spins opposed in all of the Mn–Mn pairs at 4.90 Å, half at 5.68 Å, half at 6.55 Å and none at 7.45 Å", "energy_meV_per_magnetic_atom": 12.4}]}, "structure": {"cell": {"a": 10.279, "b": 4.902, "c": 7.436, "beta": 126.01}, "sites": [["Mn", "2a", 0, 0, 0], ["Au", "4i", 0.0998, 0, 0.4324], ["Au", "4i", 0.3187, 0, 0.3022], ["Au", "4i", 0.443, 0, 0.7784], ["Zn", "4i", 0.2327, 0, 0.8854]], "relaxed_in": "r²SCAN", "starting_structure": "a calculated one from the Alexandria database"}, "ground_state": {"method": "r²SCAN", "program": "dft", "energy_above_hull_meV_per_atom": 58}, "notes_on_the_results": {"notes": ["By their coarse meshes of k-points, the list's energies can be several meV off.", "Spins are parallel out to 4.90 Å, and opposed in all of the Mn–Mn pairs at 5.69 Å and in all at 6.54 Å. The spins form alternating (100) layers, 4.2 Å apart.", "This is the lowest state found from six collinear starts. The list's distances and energies, per Mn, are from rougher runs with fewer k-points, on the structure relaxed from parallel spins. With the two compared states relaxed and with the full k-points, this state lies 10.8 meV per Mn below parallel spins. The list leaves out further states, from +55 up."]}}